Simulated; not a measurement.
{"formula": "C14H12Co3N2O12", "space_group": "P-1", "property": "Bader charges", "method": {"name": "r²SCAN+rVV10, with Bader's analysis of the density", "program": "our DFT code", "known_error": "In our tests on over 100 crystals, our DFT code's and VASP's mean charges of an element differed by 0.01 e in the median, and by about 0.3 e at most, in perchlorates, where our DFT code's match a calculation with all the electrons."}, "notes": ["Sites are numbered by element in the order of the structure's list, and are given only where an element's atoms differ by 0.05 e or more.", "A Bader charge is not an oxidation state: in a salt it's usually smaller, and in an alloy it also counts how the atoms share the space.", "Our own script averages the atoms' charges, and gives any maximum of the density on a bond between two like atoms of a non-metal or metalloid to those atoms.", "The remaining notes are on the crystal's structure and ground state.", "Without a U, the gap in r²SCAN+rVV10 of a compound with moments on an open d shell can be several times too narrow.", "r²SCAN+rVV10 can choose the wrong magnetic order, or give one to a crystal that really has none."], "caution": "The crystal's structure or ground state is in some doubt; see the notes after the results.", "values": {"mean_charges_e": {"N": -1.34, "H": 0.36, "Co": 1.42, "C": 0.65, "O": -1.25}, "charges_of_unlike_sites_e": {"H1": 0.1, "H2": 0.57, "H3": 0.63, "H4": 0.63, "H5": 0.08, "H6": 0.13, "C1": 0.55, "C2": 1.75, "C3": -0.01, "C4": 1.77, "C5": 0.54, "C6": -0.03, "C7": 0.0, "O1": -1.27, "O2": -1.22, "O3": -1.26, "O4": -1.24, "O5": -1.25, "O6": -1.27}, "mean_basin_volumes_Å3": {"N": 13.1, "H": 4.0, "Co": 9.2, "C": 8.1, "O": 14.7}}, "structure": {"cell": {"a": 6.525, "b": 6.689, "c": 9.831, "alpha": 76.8, "beta": 72.05, "gamma": 77.14}, "sites": [["N", "2i", 0.2012, 0.6897, 0.643], ["H", "2i", 0.045, 0.3135, 0.4457], ["H", "2i", 0.2456, 0.6763, 0.9573], ["H", "2i", 0.2584, 0.1523, 0.1644], ["H", "2i", 0.3324, 0.3125, 0.0313], ["H", "2i", 0.2983, 0.2017, 0.5399], ["H", "2i", 0.4695, 0.6985, 0.7104], ["Co", "1a", 0, 0, 0], ["Co", "2i", 0.0381, 0.5267, 0.8409], ["C", "2i", 0.1199, 0.7169, 0.5293], ["C", "2i", 0.1382, 0.781, 0.2665], ["C", "2i", 0.2389, 0.7694, 0.3862], ["C", "2i", 0.3903, 0.1839, 0.7904], ["C", "2i", 0.4064, 0.7221, 0.6171], ["C", "2i", 0.4543, 0.7982, 0.3593], ["C", "2i", 0.4648, 0.2219, 0.5221], ["O", "2i", 0.0179, 0.649, 0.2857], ["O", "2i", 0.0893, 0.6873, 0.9762], ["O", "2i", 0.1782, 0.9232, 0.1569], ["O", "2i", 0.2791, 0.2989, 0.138], ["O", "2i", 0.2952, 0.0299, 0.8393], ["O", "2i", 0.3587, 0.342, 0.8497]], "relaxed_in": "r²SCAN+rVV10", "starting_structure": "a measured one from the Crystallography Open Database"}, "ground_state": {"method": "r²SCAN+rVV10", "program": "our DFT code", "energy_above_hull_meV_per_atom": 161, "magnetic_order": "ferrimagnetic", "kind_of_order_is_decided_in_this_method": false}, "notes_on_the_results": {"notes": ["The remaining notes are on the crystal's structure and ground state.", "The magnetic order is undecided, since the lowest states are too close to rank with confidence."]}, "run_times": {"this_property": ["Our DFT code, r²SCAN+rVV10 single point with Bader charges (43 atoms, 120 k-points, spin-polarised): 2.6 min on 16 vCPUs (AMD EPYC)."]}}